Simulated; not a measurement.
{"material": "ZrCuSi2", "space_group": "P4/nmm (129)", "method": "Plane-wave PAW DFT in our DFT code, on a perfect, fully ordered crystal, which may really be disordered, or stable only at another pressure or temperature. The main method, r²SCAN, relaxed it at 0 K within its space group, and searched its primitive cell for a lower electronic or magnetic state. Its Fermi surface is in r²SCAN, PBEsol, LAK (the meta-GGA of Lebeda, Aschebrock and Kümmel), HSE06 and r²SCAN with spin–orbit coupling, all from that structure and any moments, with no further search. Spin–orbit coupling is left out unless it's named. The interpolated bands were cut into sheets at a row of energies, for a thermal mean at 295 K, and Chambers's formula was summed over the electrons' semiclassical orbits on them, without magnetic breakdown. Except in any section on phonons, the scattering isn't calculated. Every state is assumed to have either the same mean free path λ or the same relaxation time, whose size then cancels from the weak-field Hall coefficient. In r²SCAN with spin–orbit coupling the sheets are the program's coarser ones, since the run with the usual ones failed. The Hall tensors for assumed scattering in r²SCAN with spin–orbit coupling, at 295 K, and any bands' parts of them, come instead from further runs, in which our own code summed the weak-field limit of Chambers's formula over the sheets' triangles, with no orbits. Those sheets were cut at the usual accuracy, though in r²SCAN with spin–orbit coupling without the program's optional refinement.", "definitions": "The Hall tensor R is that of E = (R B) × J, and is negative for electrons. Its mean is a third of its trace. The Hall density is 1/|eR|, from that mean, and counts the carriers only for a single round pocket. ρλ is the resistivity times an equal path, and its mean is that of the mean conductivity. The Hall mobility is the size of the mean R over the mean resistivity, so in an anisotropic metal it mixes directions. It's left out where the anisotropy is extreme, or puts it above the mobility for every choice of axes. The ballistic conductance is per area of the named plane. x lies along a, y in the plane of a and b, and z at right angles to both.", "tests": "Our tests, as shares of a Hall tensor's largest component (or of 0.5e-10 m³/C, if that is more), for assumed scattering: in the main method, finer meshes and sheets moved about 4,000 metals' tensors at 0 K by a median 0.3%, about one in 100 by over 10%, and the worst by 56%. Our own sum over the triangles stands in for the orbits where the usual sheets failed, where ρλ differs over tenfold between directions, or where the tensors at 0 and 295 K lie very far apart. In PBEsol, VASP with BoltzTraP2 repeated 131 cells of up to 8 atoms within a median 2.5% for equal paths and 5% for equal times, though a tenth were over about 20% off, and the worst 73%. The finer settings moved the mean transverse magnetoresistance at 100 T nm by a median 0.3% of itself and up to 20%, where it's over 0.001%. HSE06's k-mesh is twice as coarse as the others', and neither it nor the phonons' meshes were tested.", "lab_check": "Our Hall coefficients missed their lab check, which was fixed beforehand for equal paths. In 15 nonmagnetic compounds at room temperature, two of them silicides and none an aluminide, the main method's differed from the measured ones by a median 59%, with one sign wrong, and 5 of 14 elements' signs were wrong too. For equal times the compounds' differed by 57%, with no sign wrong. With the phonons' own scattering they differed by 39%, with no sign wrong, in the 14 that gave a value. Most of the measurements are of films or were read off figures, and three doubtful ones were left out. Other studies of three of our worst misses, which we looked for only afterwards, differ from those used by up to tenfold and lie nearer to ours, so these figures may overstate our errors up to twofold.", "doubts": ["Some of these results are doubtful; see the notes after them."], "with_the_phonons'_scattering": {"method": "The linearised Boltzmann equation was solved at 295 K, at each functional's own 0 K lattice and without spin–orbit coupling, with harmonic phonons and their couplings from density-functional perturbation theory. It leaves out thermal expansion, anharmonicity, defects and all other scattering. The mean free path is ρλ over the resistivity, averaged over three axes.", "by_method": {"r²SCAN": {"Hall_coefficient_1e-10_m3_C": {"field along a": 5.25, "field along c": 0.47, "mean": 3.65}, "resistivity_uohm_cm": {"along a": 19.1, "along c": 34.8, "mean": 22.4}, "mean_free_path_nm": 6.81, "Hall_mobility_cm2_V_s": 16.0, "cell_lengths_A": [3.689, 3.689, 9.089]}}, "the_resistivity's_lab_check": "This method missed its lab check. At room temperature the main method differed from the measured phonon-limited resistivities of 10 compounds by a factor of 1.6 on average (7 too low). Studies of one compound can differ by 70%. It differed from 16 less certain values, most of which include defects' resistance, by a factor of 1.9 on average (15 too low)."}, "Hall_coefficient_at_295_K_for_assumed_scattering_1e-10_m3_C": {"r²SCAN": {"equal_mean_free_paths": {"field along a": 6.57, "field along c": 1.6, "mean": 4.92}, "equal_relaxation_times": {"field along a": 4.8, "field along c": 0.35, "mean": 3.32}}, "PBEsol": {"equal_mean_free_paths": {"field along a": 6.46, "field along c": 1.52, "mean": 4.81}, "equal_relaxation_times": {"field along a": 4.63, "field along c": 0.288, "mean": 3.19}}, "LAK": {"equal_mean_free_paths": {"field along a": 6.63, "field along c": 1.67, "mean": 4.98}, "equal_relaxation_times": {"field along a": 4.84, "field along c": 0.43, "mean": 3.37}}, "HSE06": {"equal_mean_free_paths": {"field along a": 6.64, "field along c": 1.89, "mean": 5.06}, "equal_relaxation_times": {"field along a": 4.39, "field along c": 0.726, "mean": 3.17}}, "r²SCAN with spin–orbit coupling": {"equal_mean_free_paths": {"field along a": 6.58, "field along c": 1.58, "mean": 4.91}, "equal_relaxation_times": {"field along a": 4.88, "field along c": 0.334, "mean": 3.37}}}, "its_mean_for_equal_paths": {"sign": "All 5 methods with a value have it positive, though they share that assumption.", "range_across_methods_1e-10_m3_C": 0.25, "as_percent_of_their_mean_size": 5.1}, "from_that_mean": {"r²SCAN": {"sign": "as of holes", "Hall_density_1e22_per_cm3": 1.27, "Hall_density_per_atom": 0.196, "Hall_mobility_for_each_nm_of_path_cm2_V_s": 3.19}, "PBEsol": {"sign": "as of holes", "Hall_density_1e22_per_cm3": 1.3, "Hall_density_per_atom": 0.201, "Hall_mobility_for_each_nm_of_path_cm2_V_s": 3.08}, "LAK": {"sign": "as of holes", "Hall_density_1e22_per_cm3": 1.25, "Hall_density_per_atom": 0.194, "Hall_mobility_for_each_nm_of_path_cm2_V_s": 3.25}, "HSE06": {"sign": "as of holes", "Hall_density_1e22_per_cm3": 1.23, "Hall_density_per_atom": 0.191, "Hall_mobility_for_each_nm_of_path_cm2_V_s": 3.3}, "r²SCAN with spin–orbit coupling": {"sign": "as of holes", "Hall_density_1e22_per_cm3": 1.27, "Hall_density_per_atom": 0.197, "Hall_mobility_for_each_nm_of_path_cm2_V_s": 3.17}}, "by_band_in_r²SCAN_for_equal_paths": {"about": "The bands near the Fermi level, upwards in energy, but for those with next to no part. Two that a screw axis sticks together on a face of the zone count as one.", "bands": [{"percent_of_the_conductivity": 16.6, "part_of_the_mean_Hall_coefficient_1e-10_m3_C": 3.31}, {"percent_of_the_conductivity": 83.4, "part_of_the_mean_Hall_coefficient_1e-10_m3_C": 1.6}]}, "magnetoresistance": {"about": "The rise of the resistivity in a field, in % and to no finer than 0.001, for equal paths. It depends only on the field times the path. A mean is over fields and currents along x, y and z. These values have no lab check.", "transverse_mean": {"r²SCAN": {"100 T nm": 2.2, "1000 T nm": 51.0}, "PBEsol": {"100 T nm": 2.1, "1000 T nm": 51.0}, "LAK": {"100 T nm": 2.2, "1000 T nm": 51.0}, "HSE06": {"100 T nm": 2.1, "1000 T nm": 49.0}, "r²SCAN with spin–orbit coupling": {"100 T nm": 2.6, "1000 T nm": 58.0}}, "longitudinal_mean": {"r²SCAN": {"100 T nm": 1.1, "1000 T nm": 17.0}, "PBEsol": {"100 T nm": 1.1, "1000 T nm": 17.0}, "LAK": {"100 T nm": 1.2, "1000 T nm": 18.0}, "HSE06": {"100 T nm": 1.1, "1000 T nm": 17.0}, "r²SCAN with spin–orbit coupling": {"100 T nm": 1.1, "1000 T nm": 17.0}}, "in_r²SCAN_at_100_T_nm": {"field along x": {"current along x": 1.2, "current along y": 1.5, "current along z": 3.0}, "field along y": {"current along x": 1.5, "current along y": 1.2, "current along z": 3.0}, "field along z": {"current along x": 2.0, "current along y": 2.0, "current along z": 0.98}}}, "Fermi_surface": {"r²SCAN": {"rho_lambda_1e-16_ohm_m2": {"along a": 13.3, "along c": 22.8, "mean": 15.4}, "mean_speed_1e5_m_s": 5.85, "ballistic_conductance_1e15_S_m2": {"(001)": 0.371, "(100)": 0.543, "(110)": 0.498, "(101)": 0.534, "(111)": 0.499}}, "PBEsol": {"rho_lambda_1e-16_ohm_m2": {"along a": 13.5, "along c": 22.8, "mean": 15.6}, "mean_speed_1e5_m_s": 5.51, "ballistic_conductance_1e15_S_m2": {"(001)": 0.37, "(100)": 0.537, "(110)": 0.491, "(101)": 0.527, "(111)": 0.491}}, "LAK": {"rho_lambda_1e-16_ohm_m2": {"along a": 13.2, "along c": 22.6, "mean": 15.3}, "mean_speed_1e5_m_s": 5.96, "ballistic_conductance_1e15_S_m2": {"(001)": 0.373, "(100)": 0.547, "(110)": 0.502, "(101)": 0.538, "(111)": 0.503}}, "HSE06": {"rho_lambda_1e-16_ohm_m2": {"along a": 13.1, "along c": 23.0, "mean": 15.3}, "mean_speed_1e5_m_s": 6.98, "ballistic_conductance_1e15_S_m2": {"(001)": 0.368, "(100)": 0.549, "(110)": 0.499, "(101)": 0.539, "(111)": 0.501}}, "r²SCAN with spin–orbit coupling": {"rho_lambda_1e-16_ohm_m2": {"along a": 13.3, "along c": 22.7, "mean": 15.5}, "mean_speed_1e5_m_s": 5.81, "ballistic_conductance_1e15_S_m2": {"(001)": 0.37, "(100)": 0.54, "(110)": 0.496, "(101)": 0.531, "(111)": 0.497}}}, "at_0_K": {"Hall_coefficient_1e-10_m3_C": {"r²SCAN": {"equal_mean_free_paths": {"field along a": 6.63, "field along c": 1.47, "mean": 4.91}, "equal_relaxation_times": {"field along a": 4.88, "field along c": 0.321, "mean": 3.36}}}, "largest_change_of_a_component_with_finer_meshes_and_sheets_in_r²SCAN": {"equal_mean_free_paths": {"1e-10_m3_C": 0.019, "percent_of_the_largest_component": 0.3}, "equal_relaxation_times": {"1e-10_m3_C": 0.012, "percent_of_the_largest_component": 0.3}}}, "copper_calculated_likewise": {"Hall_coefficient_at_295_K_1e-10_m3_C": {"with_the_phonons'_scattering": {"r²SCAN": -0.399, "PBEsol": -0.389, "RPBE": -0.477}, "equal_mean_free_paths": {"r²SCAN": -0.357, "PBEsol": -0.358, "LAK": -0.35, "HSE06": -0.375}, "equal_relaxation_times": {"r²SCAN": -0.452, "PBEsol": -0.453, "LAK": -0.444, "HSE06": -0.472}}, "transverse_magnetoresistance_at_100_T_nm_percent": {"r²SCAN": 0.027, "PBEsol": 0.027, "LAK": 0.027, "HSE06": 0.028}}, "structure_in_r²SCAN": {"conventional_cell": {"lengths_A": [3.6892, 3.6892, 9.0885], "angles_deg": [90.0, 90.0, 90.0]}, "primitive_vectors_A": [[3.6892, 0.0, 0.0], [0.0, 3.6892, 0.0], [0.0, 0.0, 9.0885]], "fractional_sites": [["Zr", 0.5, 0.0, 0.2648], ["Zr", 0.0, 0.5, 0.7352], ["Cu", 0.0, 0.0, 0.0], ["Cu", 0.5, 0.5, 0.0], ["Si", 0.0, 0.0, 0.5], ["Si", 0.5, 0.5, 0.5], ["Si", 0.5, 0.0, 0.8339], ["Si", 0.0, 0.5, 0.1661]]}, "notes_on_the_results": {"doubts": ["In HSE06 the program warned of a possible lower state, with a gap or unpaired spins, though true metals can get that warning too. None was searched for."]}, "run_times": ["r²SCAN relaxation of the crystal, with a search for lower electronic states, in our DFT code (8 atoms): 47 s on 32 vCPUs (AMD EPYC).", "r²SCAN Fermi sheets at 295 K, with their orbits in a magnetic field, in our DFT code (8 atoms): 212 s on 16 vCPUs (Intel Xeon).", "r²SCAN Fermi sheets at 0 K, with their orbits in a magnetic field, in our DFT code, 2 runs (8 atoms): 17 to 47 s each on 16 vCPUs (AMD EPYC, Intel Xeon).", "PBEsol Fermi sheets at 295 K, with their orbits in a magnetic field, in our DFT code (8 atoms): 267 s on 16 vCPUs (AMD EPYC 9755).", "LAK Fermi sheets at 295 K, with their orbits in a magnetic field, in our DFT code (8 atoms): 343 s on 16 vCPUs (Intel Xeon).", "HSE06 Fermi sheets at 295 K, with their orbits in a magnetic field, in our DFT code (8 atoms): 144 s on 16 vCPUs (AMD EPYC).", "r²SCAN with spin–orbit coupling Fermi sheets at 295 K, with their orbits in a magnetic field, in our DFT code, in which at least one calculation stopped for want of memory: 107 s on 16 vCPUs (AMD EPYC).", "r²SCAN with spin–orbit coupling Fermi sheets at 295 K, with their orbits in a magnetic field, in our DFT code (8 atoms): 53 s on 16 vCPUs (AMD EPYC).", "r²SCAN phonons and their Hall coefficient, in our DFT code (8 atoms): 865 s on 32 vCPUs (AMD EPYC).", "r²SCAN with spin–orbit coupling Fermi sheets at 295 K, for the sum over their triangles, in our DFT code (8 atoms): 58 s on 16 vCPUs (AMD EPYC)."]}